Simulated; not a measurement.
{"material": "amorphous Sc₀.₈B₀.₂O₁.₅ on 4H-SiC", "family": "amorphous insulators on GaN and silicon carbide", "design": {"channel": "4H-SiC", "host": "Sc", "guest": "B", "share": 0.2, "nitrogen": 0}, "what": "one periodic stack of amorphous Sc₀.₈B₀.₂O₁.₅ and 4H-SiC(0001), with two interfaces", "formula": "Sc32B8C120H24O72Si120", "method": "Quenched from the melt with the learned potential PET-MAD, and partly relaxed in r²SCAN with the channel's inner planes held. The barriers use this stack's line-up, HSE06 edges for the channel, and dielectric-dependent PBE0 edges for the vibrating glass. The channel is two mirrored halves, whose backs are capped with hydrogen and face each other across a gap.", "check_against_measurements": {"summary": "Barriers for holes were compared with 18 photoemission values from three groups, mostly of simple oxides on GaN. A change of insulator within one group's values was 0.63 eV off, against 1.03 eV for predicting no change, but among the metal oxides alone it was hardly better than predicting no change. Barriers for electrons failed the same check (1.6 eV off, no better than no change), and oxynitrides, the interface's own dipole and the other properties are unchecked.", "properties": {"barrier for holes": {"bar": "missed, with an error in a change of 0.63 eV, where 0.5 was allowed and predicting no change gives 1.03", "least_change_taken_as_resolved": "0.65 eV"}}, "failed": {"barrier for electrons": "an error in a change of 1.63 eV, against a bar of 0.50 and 1.60 for predicting no change"}}, "known_limit": "Against 12 measured cases on GaN and SiC, ten of this method's conduction edges were within about 0.8 eV, as often high as low. MgO's was about 3 eV too low, and that of an oxide of Al and Ti 1.5 eV too high. So a change in the barrier for electrons between insulators was no better than predicting none.", "caveats": ["By our own rule, a cell is partly crystallised if its cations' strongest Bragg peak is over half a perfect crystal's. Glassy ones have 0.15 to 0.4 of it, and some lie between.", "The hybrid's gaps of these glasses can miss those of real films by about 2 eV either way. Silica's is 9.9 eV against a measured 8.9 (Afanas'ev and Stesmans, 2000), and MgO's barriers on GaN are 2.3 eV for holes and 0.1 for electrons, against a measured 1.2 and 2.8 (Supardan and colleagues, 2019)."], "quench_ps": 14.1, "partly_crystallised": false, "strongest_bragg_peak_of_the_cations": 0.163, "barriers_ev": {"electrons": 0.655, "holes": 2.64}, "r2scan_gap_at_one_k_point_ev": 3.047, "largest_force_left_ev_angstrom": 0.253, "structure_from_learned_potential": {"lattice_angstrom": [[9.228, 5.328, 0.0], [-9.228, 5.328, 0.0], [0.0, 0.0, 43.98]], "sites_fractional": [["Si", 0.0028, 0.4987, 0.6255], ["Si", 0.1681, 0.8323, 0.6248], ["Si", 0.0076, 0.0042, 0.6232], ["Si", 0.1636, 0.332, 0.6252], ["Si", 0.3381, 0.6693, 0.6223], ["Si", 0.3291, 0.165, 0.6223], ["Si", 0.501, 0.5024, 0.622], ["Si", 0.6673, 0.8325, 0.624], ["Si", 0.4976, 0.9982, 0.6222], ["Si", 0.663, 0.3295, 0.6228], ["Si", 0.8311, 0.6672, 0.6252], ["Si", 0.8312, 0.168, 0.6214], ["C", 0.1673, 0.6659, 0.6095], ["C", 0.3309, 0.9991, 0.6087], ["C", 0.1666, 0.1694, 0.6082], ["C", 0.3313, 0.4981, 0.6094], ["C", 0.5031, 0.8345, 0.6082], ["C", 0.4981, 0.3324, 0.6091], ["C", 0.6683, 0.6678, 0.6083], ["C", 0.8364, 0.0004, 0.6101], ["C", 0.6642, 0.1659, 0.6077], ["C", 0.8338, 0.4998, 0.6111], ["C", 0.0001, 0.8329, 0.6105], ["C", 0.0003, 0.334, 0.609], ["Si", 0.1664, 0.6664, 0.5664], ["Si", 0.3324, 0.9994, 0.566], ["Si", 0.1663, 0.1673, 0.5657], ["Si", 0.3324, 0.4992, 0.5662], ["Si", 0.5006, 0.8334, 0.5657], ["Si", 0.4996, 0.333, 0.5659], ["Si", 0.6672, 0.6671, 0.5659], ["Si", 0.834, 0.9997, 0.5663], ["Si", 0.6661, 0.1668, 0.5654], ["Si", 0.8338, 0.5002, 0.5669], ["Si", 0.9998, 0.833, 0.5666], ["Si", 0.0006, 0.3341, 0.5661], ["C", 0.1667, 0.5, 0.5517], ["C", 0.3333, 0.8333, 0.5517], ["C", 0.1667, 1.0, 0.5517], ["C", 0.3333, 0.3333, 0.5517], ["C", 0.5, 0.6667, 0.5517], ["C", 0.5, 0.1667, 0.5517], ["C", 0.6667, 0.5, 0.5517], ["C", 0.8333, 0.8333, 0.5517], ["C", 0.6667, 1.0, 0.5517], ["C", 0.8333, 0.3333, 0.5517], ["C", 0.0, 0.6667, 0.5517], ["C", 0.0, 0.1667, 0.5517], ["Si", 0.1667, 0.5, 0.5086], ["Si", 0.3333, 0.8333, 0.5086], ["Si", 0.1667, 1.0, 0.5086], ["Si", 0.3333, 0.3333, 0.5086], ["Si", 0.5, 0.6667, 0.5086], ["Si", 0.5, 0.1667, 0.5086], ["Si", 0.6667, 0.5, 0.5086], ["Si", 0.8333, 0.8333, 0.5086], ["Si", 0.6667, 1.0, 0.5086], ["Si", 0.8333, 0.3333, 0.5086], ["Si", 0.0, 0.6667, 0.5086], ["Si", 0.0, 0.1667, 0.5086], ["C", 0.1667, 0.6667, 0.4943], ["C", 0.3333, 0.0, 0.4943], ["C", 0.1667, 0.1667, 0.4943], ["C", 0.3333, 0.5, 0.4943], ["C", 0.5, 0.8333, 0.4943], ["C", 0.5, 0.3333, 0.4943], ["C", 0.6667, 0.6667, 0.4943], ["C", 0.8333, 0.0, 0.4943], ["C", 0.6667, 0.1667, 0.4943], ["C", 0.8333, 0.5, 0.4943], ["C", 0.0, 0.8333, 0.4943], ["C", 0.0, 0.3333, 0.4943], ["Si", 0.1667, 0.6667, 0.4513], ["Si", 0.3333, 0.0, 0.4513], ["Si", 0.1667, 0.1667, 0.4513], ["Si", 0.3333, 0.5, 0.4513], ["Si", 0.5, 0.8333, 0.4513], ["Si", 0.5, 0.3333, 0.4513], ["Si", 0.6667, 0.6667, 0.4513], ["Si", 0.8333, 0.0, 0.4513], ["Si", 0.6667, 0.1667, 0.4513], ["Si", 0.8333, 0.5, 0.4513], ["Si", 0.0, 0.8333, 0.4513], ["Si", 0.0, 0.3333, 0.4513], ["C", 1.0, 0.5, 0.4372], ["C", 0.1667, 0.8333, 0.4372], ["C", 0.0, 0.0, 0.4372], ["C", 0.1667, 0.3333, 0.4372], ["C", 0.3333, 0.6667, 0.4372], ["C", 0.3333, 0.1667, 0.4372], ["C", 0.5, 0.5, 0.4372], ["C", 0.6667, 0.8333, 0.4372], ["C", 0.5, 1.0, 0.4372], ["C", 0.6667, 0.3333, 0.4372], ["C", 0.8333, 0.6667, 0.4372], ["C", 0.8333, 0.1667, 0.4372], ["Si", 1.0, 0.5, 0.3941], ["Si", 0.1667, 0.8333, 0.3941], ["Si", 0.0, 0.0, 0.3941], ["Si", 0.1667, 0.3333, 0.3941], ["Si", 0.3333, 0.6667, 0.3941], ["Si", 0.3333, 0.1667, 0.3941], ["Si", 0.5, 0.5, 0.3941], ["Si", 0.6667, 0.8333, 0.3941], ["Si", 0.5, 1.0, 0.3941], ["Si", 0.6667, 0.3333, 0.3941], ["Si", 0.8333, 0.6667, 0.3941], ["Si", 0.8333, 0.1667, 0.3941], ["C", 0.1667, 0.6667, 0.3798], ["C", 0.3333, 0.0, 0.3798], ["C", 0.1667, 0.1667, 0.3798], ["C", 0.3333, 0.5, 0.3798], ["C", 0.5, 0.8333, 0.3798], ["C", 0.5, 0.3333, 0.3798], ["C", 0.6667, 0.6667, 0.3798], ["C", 0.8333, 0.0, 0.3798], ["C", 0.6667, 0.1667, 0.3798], ["C", 0.8333, 0.5, 0.3798], ["C", 0.0, 0.8333, 0.3798], ["C", 0.0, 0.3333, 0.3798], ["H", 0.1667, 0.6667, 0.3554], ["H", 0.3333, 0.0, 0.3554], ["H", 0.1667, 0.1667, 0.3554], ["H", 0.3333, 0.5, 0.3554], ["H", 0.5, 0.8333, 0.3554], ["H", 0.5, 0.3333, 0.3554], ["H", 0.6667, 0.6667, 0.3554], ["H", 0.8333, 0.0, 0.3554], ["H", 0.6667, 0.1667, 0.3554], ["H", 0.8333, 0.5, 0.3554], ["H", 0.0, 0.8333, 0.3554], ["H", 0.0, 0.3333, 0.3554], ["Si", 0.0035, 0.5056, 0.0009], ["Si", 0.171, 0.8423, 0.0001], ["Si", 0.0047, 0.0056, 0.0002], ["Si", 0.1716, 0.3374, 0.0019], ["Si", 0.3329, 0.6709, 0.0002], ["Si", 0.3397, 0.1725, 0.9992], ["Si", 0.5006, 0.5049, 0.0005], ["Si", 0.6706, 0.8395, 0.9983], ["Si", 0.5074, 0.0054, 0.9976], ["Si", 0.6705, 0.3382, 0.0007], ["Si", 0.8364, 0.6705, 0.9987], ["Si", 0.839, 0.1742, 0.9988], ["C", 0.1687, 0.6734, 0.0144], ["C", 0.3401, 0.0061, 0.0133], ["C", 0.1717, 0.1699, 0.0145], ["C", 0.3356, 0.5058, 0.015], ["C", 0.5027, 0.8367, 0.0129], ["C", 0.5032, 0.3385, 0.0142], ["C", 0.6695, 0.6717, 0.0132], ["C", 0.8366, 0.0058, 0.0135], ["C", 0.6715, 0.1711, 0.0137], ["C", 0.8362, 0.5047, 0.0144], ["C", 0.0022, 0.8376, 0.014], ["C", 0.0034, 0.3378, 0.0144], ["Si", 0.1671, 0.668, 0.0573], ["Si", 0.3349, 0.0011, 0.0567], ["Si", 0.1676, 0.1667, 0.0573], ["Si", 0.3339, 0.5013, 0.0576], ["Si", 0.5006, 0.834, 0.0566], ["Si", 0.5004, 0.334, 0.0572], ["Si", 0.6673, 0.6678, 0.0567], ["Si", 0.8336, 0.001, 0.0568], ["Si", 0.6674, 0.167, 0.0568], ["Si", 0.8337, 0.501, 0.0573], ["Si", 0.0001, 0.8338, 0.0571], ["Si", 1.0, 0.3336, 0.0574], ["C", 0.1667, 0.5, 0.0714], ["C", 0.3333, 0.8333, 0.0714], ["C", 0.1667, 1.0, 0.0714], ["C", 0.3333, 0.3333, 0.0714], ["C", 0.5, 0.6667, 0.0714], ["C", 0.5, 0.1667, 0.0714], ["C", 0.6667, 0.5, 0.0714], ["C", 0.8333, 0.8333, 0.0714], ["C", 0.6667, 1.0, 0.0714], ["C", 0.8333, 0.3333, 0.0714], ["C", 0.0, 0.6667, 0.0714], ["C", 0.0, 0.1667, 0.0714], ["Si", 0.1667, 0.5, 0.1145], ["Si", 0.3333, 0.8333, 0.1145], ["Si", 0.1667, 1.0, 0.1145], ["Si", 0.3333, 0.3333, 0.1145], ["Si", 0.5, 0.6667, 0.1145], ["Si", 0.5, 0.1667, 0.1145], ["Si", 0.6667, 0.5, 0.1145], ["Si", 0.8333, 0.8333, 0.1145], ["Si", 0.6667, 1.0, 0.1145], ["Si", 0.8333, 0.3333, 0.1145], ["Si", 0.0, 0.6667, 0.1145], ["Si", 0.0, 0.1667, 0.1145], ["C", 0.1667, 0.6667, 0.1288], ["C", 0.3333, 0.0, 0.1288], ["C", 0.1667, 0.1667, 0.1288], ["C", 0.3333, 0.5, 0.1288], ["C", 0.5, 0.8333, 0.1288], ["C", 0.5, 0.3333, 0.1288], ["C", 0.6667, 0.6667, 0.1288], ["C", 0.8333, 0.0, 0.1288], ["C", 0.6667, 0.1667, 0.1288], ["C", 0.8333, 0.5, 0.1288], ["C", 0.0, 0.8333, 0.1288], ["C", 0.0, 0.3333, 0.1288], ["Si", 0.1667, 0.6667, 0.1718], ["Si", 0.3333, 0.0, 0.1718], ["Si", 0.1667, 0.1667, 0.1718], ["Si", 0.3333, 0.5, 0.1718], ["Si", 0.5, 0.8333, 0.1718], ["Si", 0.5, 0.3333, 0.1718], ["Si", 0.6667, 0.6667, 0.1718], ["Si", 0.8333, 0.0, 0.1718], ["Si", 0.6667, 0.1667, 0.1718], ["Si", 0.8333, 0.5, 0.1718], ["Si", 0.0, 0.8333, 0.1718], ["Si", 0.0, 0.3333, 0.1718], ["C", 1.0, 0.5, 0.1859], ["C", 0.1667, 0.8333, 0.1859], ["C", 0.0, 0.0, 0.1859], ["C", 0.1667, 0.3333, 0.1859], ["C", 0.3333, 0.6667, 0.1859], ["C", 0.3333, 0.1667, 0.1859], ["C", 0.5, 0.5, 0.1859], ["C", 0.6667, 0.8333, 0.1859], ["C", 0.5, 1.0, 0.1859], ["C", 0.6667, 0.3333, 0.1859], ["C", 0.8333, 0.6667, 0.1859], ["C", 0.8333, 0.1667, 0.1859], ["Si", 1.0, 0.5, 0.229], ["Si", 0.1667, 0.8333, 0.229], ["Si", 0.0, 0.0, 0.229], ["Si", 0.1667, 0.3333, 0.229], ["Si", 0.3333, 0.6667, 0.229], ["Si", 0.3333, 0.1667, 0.229], ["Si", 0.5, 0.5, 0.229], ["Si", 0.6667, 0.8333, 0.229], ["Si", 0.5, 1.0, 0.229], ["Si", 0.6667, 0.3333, 0.229], ["Si", 0.8333, 0.6667, 0.229], ["Si", 0.8333, 0.1667, 0.229], ["C", 0.1667, 0.6667, 0.2433], ["C", 0.3333, 0.0, 0.2433], ["C", 0.1667, 0.1667, 0.2433], ["C", 0.3333, 0.5, 0.2433], ["C", 0.5, 0.8333, 0.2433], ["C", 0.5, 0.3333, 0.2433], ["C", 0.6667, 0.6667, 0.2433], ["C", 0.8333, 0.0, 0.2433], ["C", 0.6667, 0.1667, 0.2433], ["C", 0.8333, 0.5, 0.2433], ["C", 0.0, 0.8333, 0.2433], ["C", 0.0, 0.3333, 0.2433], ["H", 0.1667, 0.6667, 0.2677], ["H", 0.3333, 0.0, 0.2677], ["H", 0.1667, 0.1667, 0.2677], ["H", 0.3333, 0.5, 0.2677], ["H", 0.5, 0.8333, 0.2677], ["H", 0.5, 0.3333, 0.2677], ["H", 0.6667, 0.6667, 0.2677], ["H", 0.8333, 0.0, 0.2677], ["H", 0.6667, 0.1667, 0.2677], ["H", 0.8333, 0.5, 0.2677], ["H", 0.0, 0.8333, 0.2677], ["H", 0.0, 0.3333, 0.2677], ["O", 0.1249, 0.3737, 0.909], ["Sc", 0.6748, 0.0219, 0.9305], ["Sc", 0.0036, 0.9932, 0.88], ["O", 0.5484, 0.8252, 0.7787], ["Sc", 0.0337, 0.1884, 0.9341], ["O", 0.1783, 0.337, 0.9647], ["O", 0.4839, 0.4979, 0.9631], ["Sc", 0.4928, 0.1563, 0.7997], ["O", 0.6692, 0.8247, 0.661], ["O", 0.5812, 0.3743, 0.7898], ["O", 0.9295, 0.4754, 0.7537], ["O", 0.2957, 0.6663, 0.787], ["B", 0.3903, 0.8077, 0.9035], ["Sc", 0.4914, 0.6529, 0.69], ["Sc", 0.1789, 0.8369, 0.8106], ["O", 0.3951, 0.9102, 0.8003], ["O", 0.2866, 0.0701, 0.8179], ["Sc", 0.8914, 0.2424, 0.7805], ["O", 0.7361, 0.6722, 0.7819], ["O", 0.1464, 0.3154, 0.6624], ["O", 0.4449, 0.4826, 0.9049], ["O", 0.8505, 0.1875, 0.9605], ["Sc", 0.9196, 0.6912, 0.7597], ["Sc", 0.2545, 0.0255, 0.9275], ["O", 0.7066, 0.9858, 0.8374], ["O", 0.1652, 0.1394, 0.9069], ["O", 0.0002, 0.5533, 0.9061], ["Sc", 0.8738, 0.6352, 0.8919], ["O", 0.6472, 0.3186, 0.6607], ["O", 0.4942, 0.4617, 0.7134], ["O", 0.7521, 0.5025, 0.7289], ["Sc", 0.5551, 0.6768, 0.8794], ["O", 0.3046, 0.5743, 0.7149], ["O", 0.835, 0.0276, 0.7768], ["O", 0.8435, 0.2362, 0.8233], ["Sc", 0.188, 0.6714, 0.6842], ["O", 0.8704, 0.0205, 0.9105], ["O", 0.8387, 0.5461, 0.8488], ["O", 0.9711, 0.6423, 0.8031], ["O", 0.4122, 0.0903, 0.7521], ["B", 0.8284, 0.4262, 0.731], ["O", 0.3179, 0.8781, 0.9103], ["O", 0.0087, 0.0119, 0.9627], ["O", 0.6026, 0.1451, 0.8396], ["O", 0.7107, 0.443, 0.9079], ["O", 0.4315, 0.203, 0.9031], ["Sc", 0.2771, 0.3617, 0.7247], ["B", 0.9679, 0.6015, 0.8322], ["O", 0.3131, 0.6596, 0.9625], ["Sc", 0.3141, 0.5005, 0.9363], ["O", 0.6739, 0.3449, 0.9633], ["Sc", 0.9742, 0.2699, 0.6916], ["Sc", 0.661, 0.5219, 0.8232], ["O", 0.0787, 0.3398, 0.7305], ["O", 0.172, 0.8248, 0.6617], ["O", 0.5118, 0.5134, 0.659], ["Sc", 0.8446, 0.8381, 0.937], ["Sc", 0.6964, 0.9509, 0.7411], ["O", 0.8463, 0.0561, 0.7083], ["Sc", 0.6596, 0.4849, 0.685], ["B", 0.1788, 0.1072, 0.6764], ["O", 0.0983, 0.6389, 0.8456], ["Sc", 0.6496, 0.1412, 0.6841], ["O", 0.2834, 0.4713, 0.8516], ["Sc", 0.2829, 0.4788, 0.8051], ["B", 0.7191, 0.1192, 0.834], ["O", 0.5339, 0.8555, 0.8993], ["Sc", 0.5769, 0.5037, 0.7567], ["Sc", 0.8464, 0.873, 0.693], ["O", 0.0945, 0.3975, 0.7892], ["O", 0.0051, 0.5105, 0.9636], ["Sc", 0.8368, 0.3759, 0.9328], ["O", 0.5281, 0.0103, 0.961], ["O", 0.1759, 0.8525, 0.9626], ["O", 0.1116, 0.8737, 0.7721], ["O", 0.0195, 0.4968, 0.6631], ["O", 0.8167, 0.6655, 0.6628], ["O", 0.0377, 0.0179, 0.662], ["Sc", 0.1399, 0.5074, 0.8753], ["O", 0.0605, 0.9117, 0.8399], ["O", 0.1896, 0.1272, 0.7071], ["Sc", 0.1539, 0.5461, 0.7502], ["O", 0.5165, 0.3673, 0.8518], ["O", 0.8378, 0.6771, 0.9617], ["O", 0.3516, 0.1799, 0.9616], ["O", 0.7465, 0.7302, 0.8954], ["Sc", 0.1813, 0.9329, 0.7309], ["Sc", 0.7136, 0.8565, 0.806], ["O", 0.8191, 0.1746, 0.6582], ["O", 0.3012, 0.6541, 0.9029], ["O", 0.6853, 0.8541, 0.9607], ["O", 0.6495, 0.1515, 0.7688], ["O", 0.7247, 0.2013, 0.9059], ["O", 0.8057, 0.3192, 0.7111], ["O", 0.3034, 0.1564, 0.6595], ["O", 0.3534, 0.6788, 0.6594], ["O", 0.6055, 0.6727, 0.8358], ["O", 0.5592, 0.0203, 0.7228], ["B", 0.1703, 0.0535, 0.8339], ["O", 0.0239, 0.8494, 0.9074], ["Sc", 0.3278, 0.3132, 0.8748], ["Sc", 0.1547, 0.6859, 0.9371], ["Sc", 0.6074, 0.2627, 0.8774], ["O", 0.1571, 0.1602, 0.8479], ["O", 0.4981, 0.0016, 0.6587], ["O", 0.1618, 0.725, 0.7267], ["Sc", 0.5275, 0.3668, 0.9359], ["B", 0.5382, 0.0897, 0.7474], ["B", 0.4166, 0.8047, 0.7885], ["O", 0.963, 0.8274, 0.7225], ["O", 0.3631, 0.4309, 0.7672], ["O", 0.6595, 0.7666, 0.7195]]}, "structure_after_r2scan": {"lattice_angstrom": [[9.228, 5.328, 0.0], [-9.228, 5.328, 0.0], [0.0, 0.0, 43.98]], "sites_fractional": [["Si", 0.999, 0.4956, 0.6251], ["Si", 0.1653, 0.8303, 0.624], ["Si", 0.0043, 0.0002, 0.6228], ["Si", 0.1602, 0.3278, 0.6256], ["Si", 0.336, 0.6664, 0.6217], ["Si", 0.3265, 0.1613, 0.6223], ["Si", 0.4981, 0.499, 0.6216], ["Si", 0.6649, 0.8296, 0.6238], ["Si", 0.4947, 0.9952, 0.6221], ["Si", 0.661, 0.3269, 0.6228], ["Si", 0.828, 0.6637, 0.6248], ["Si", 0.8276, 0.1639, 0.6219], ["C", 0.1652, 0.6636, 0.6094], ["C", 0.3292, 0.9971, 0.6085], ["C", 0.1644, 0.1664, 0.6084], ["C", 0.3285, 0.4949, 0.6095], ["C", 0.5011, 0.8324, 0.6081], ["C", 0.4957, 0.3293, 0.6092], ["C", 0.6655, 0.6649, 0.6082], ["C", 0.834, 0.998, 0.6102], ["C", 0.6622, 0.1634, 0.6079], ["C", 0.831, 0.4972, 0.6108], ["C", 0.997, 0.8298, 0.6101], ["C", 0.997, 0.3303, 0.6095], ["Si", 0.1662, 0.666, 0.5663], ["Si", 0.3323, 0.9992, 0.5658], ["Si", 0.166, 0.167, 0.5657], ["Si", 0.3317, 0.4984, 0.5662], ["Si", 0.5005, 0.8332, 0.5657], ["Si", 0.4991, 0.3323, 0.5659], ["Si", 0.6668, 0.6667, 0.5658], ["Si", 0.8337, 0.9994, 0.5663], ["Si", 0.6658, 0.1664, 0.5655], ["Si", 0.8331, 0.4996, 0.5667], ["Si", 0.9992, 0.8324, 0.5664], ["Si", 0.0, 0.3332, 0.5663], ["C", 0.1667, 0.5, 0.5517], ["C", 0.3333, 0.8333, 0.5517], ["C", 0.1667, 1.0, 0.5517], ["C", 0.3333, 0.3333, 0.5517], ["C", 0.5, 0.6667, 0.5517], ["C", 0.5, 0.1667, 0.5517], ["C", 0.6667, 0.5, 0.5517], ["C", 0.8333, 0.8333, 0.5517], ["C", 0.6667, 1.0, 0.5517], ["C", 0.8333, 0.3333, 0.5517], ["C", 0.0, 0.6667, 0.5517], ["C", 0.0, 0.1667, 0.5517], ["Si", 0.1667, 0.5, 0.5086], ["Si", 0.3333, 0.8333, 0.5086], ["Si", 0.1667, 1.0, 0.5086], ["Si", 0.3333, 0.3333, 0.5086], ["Si", 0.5, 0.6667, 0.5086], ["Si", 0.5, 0.1667, 0.5086], ["Si", 0.6667, 0.5, 0.5086], ["Si", 0.8333, 0.8333, 0.5086], ["Si", 0.6667, 1.0, 0.5086], ["Si", 0.8333, 0.3333, 0.5086], ["Si", 0.0, 0.6667, 0.5086], ["Si", 0.0, 0.1667, 0.5086], ["C", 0.1667, 0.6667, 0.4943], ["C", 0.3333, 0.0, 0.4943], ["C", 0.1667, 0.1667, 0.4943], ["C", 0.3333, 0.5, 0.4943], ["C", 0.5, 0.8333, 0.4943], ["C", 0.5, 0.3333, 0.4943], ["C", 0.6667, 0.6667, 0.4943], ["C", 0.8333, 0.0, 0.4943], ["C", 0.6667, 0.1667, 0.4943], ["C", 0.8333, 0.5, 0.4943], ["C", 0.0, 0.8333, 0.4943], ["C", 0.0, 0.3333, 0.4943], ["Si", 0.1667, 0.6667, 0.4513], ["Si", 0.3333, 0.0, 0.4513], ["Si", 0.1667, 0.1667, 0.4513], ["Si", 0.3333, 0.5, 0.4513], ["Si", 0.5, 0.8333, 0.4513], ["Si", 0.5, 0.3333, 0.4513], ["Si", 0.6667, 0.6667, 0.4513], ["Si", 0.8333, 0.0, 0.4513], ["Si", 0.6667, 0.1667, 0.4513], ["Si", 0.8333, 0.5, 0.4513], ["Si", 0.0, 0.8333, 0.4513], ["Si", 0.0, 0.3333, 0.4513], ["C", 1.0, 0.5, 0.4372], ["C", 0.1667, 0.8333, 0.4372], ["C", 0.0, 0.0, 0.4372], ["C", 0.1667, 0.3333, 0.4372], ["C", 0.3333, 0.6667, 0.4372], ["C", 0.3333, 0.1667, 0.4372], ["C", 0.5, 0.5, 0.4372], ["C", 0.6667, 0.8333, 0.4372], ["C", 0.5, 1.0, 0.4372], ["C", 0.6667, 0.3333, 0.4372], ["C", 0.8333, 0.6667, 0.4372], ["C", 0.8333, 0.1667, 0.4372], ["Si", 1.0, 0.5, 0.3941], ["Si", 0.1667, 0.8333, 0.3941], ["Si", 0.0, 0.0, 0.3941], ["Si", 0.1667, 0.3333, 0.3941], ["Si", 0.3333, 0.6667, 0.3941], ["Si", 0.3333, 0.1667, 0.3941], ["Si", 0.5, 0.5, 0.3941], ["Si", 0.6667, 0.8333, 0.3941], ["Si", 0.5, 1.0, 0.3941], ["Si", 0.6667, 0.3333, 0.3941], ["Si", 0.8333, 0.6667, 0.3941], ["Si", 0.8333, 0.1667, 0.3941], ["C", 0.1667, 0.6667, 0.3798], ["C", 0.3333, 0.0, 0.3798], ["C", 0.1667, 0.1667, 0.3798], ["C", 0.3333, 0.5, 0.3798], ["C", 0.5, 0.8333, 0.3798], ["C", 0.5, 0.3333, 0.3798], ["C", 0.6667, 0.6667, 0.3798], ["C", 0.8333, 0.0, 0.3798], ["C", 0.6667, 0.1667, 0.3798], ["C", 0.8333, 0.5, 0.3798], ["C", 0.0, 0.8333, 0.3798], ["C", 0.0, 0.3333, 0.3798], ["H", 0.1667, 0.6667, 0.3554], ["H", 0.3333, 0.0, 0.3554], ["H", 0.1667, 0.1667, 0.3554], ["H", 0.3333, 0.5, 0.3554], ["H", 0.5, 0.8333, 0.3554], ["H", 0.5, 0.3333, 0.3554], ["H", 0.6667, 0.6667, 0.3554], ["H", 0.8333, 0.0, 0.3554], ["H", 0.6667, 0.1667, 0.3554], ["H", 0.8333, 0.5, 0.3554], ["H", 0.0, 0.8333, 0.3554], ["H", 0.0, 0.3333, 0.3554], ["Si", 0.0013, 0.5025, 0.001], ["Si", 0.1693, 0.839, 0.0003], ["Si", 0.0029, 0.0023, 0.0005], ["Si", 0.1703, 0.3348, 0.0015], ["Si", 0.3311, 0.6674, 0.9996], ["Si", 0.3374, 0.1693, 0.9994], ["Si", 0.4992, 0.5023, 0.0001], ["Si", 0.6694, 0.8365, 0.9988], ["Si", 0.5053, 0.0025, 0.998], ["Si", 0.6686, 0.3352, 0.0009], ["Si", 0.8345, 0.6668, 0.9995], ["Si", 0.8376, 0.1713, 0.9993], ["C", 0.1676, 0.6705, 0.0143], ["C", 0.3381, 0.0033, 0.0135], ["C", 0.17, 0.1676, 0.0144], ["C", 0.3344, 0.5033, 0.0146], ["C", 0.5008, 0.8336, 0.0129], ["C", 0.5017, 0.3362, 0.0141], ["C", 0.6676, 0.6687, 0.0134], ["C", 0.8354, 0.0033, 0.0137], ["C", 0.6699, 0.1686, 0.0138], ["C", 0.8346, 0.5015, 0.0147], ["C", 0.001, 0.8349, 0.0142], ["C", 0.0028, 0.3357, 0.0143], ["Si", 0.1669, 0.6675, 0.0572], ["Si", 0.3345, 0.0007, 0.0568], ["Si", 0.1673, 0.1664, 0.0573], ["Si", 0.3337, 0.5009, 0.0574], ["Si", 0.5, 0.8332, 0.0565], ["Si", 0.5001, 0.3336, 0.0571], ["Si", 0.6666, 0.667, 0.0568], ["Si", 0.8334, 0.0006, 0.0569], ["Si", 0.6672, 0.1666, 0.0569], ["Si", 0.8335, 0.5004, 0.0574], ["Si", 1.0, 0.8334, 0.0571], ["Si", 0.9999, 0.3333, 0.0573], ["C", 0.1667, 0.5, 0.0714], ["C", 0.3333, 0.8333, 0.0714], ["C", 0.1667, 1.0, 0.0714], ["C", 0.3333, 0.3333, 0.0714], ["C", 0.5, 0.6667, 0.0714], ["C", 0.5, 0.1667, 0.0714], ["C", 0.6667, 0.5, 0.0714], ["C", 0.8333, 0.8333, 0.0714], ["C", 0.6667, 1.0, 0.0714], ["C", 0.8333, 0.3333, 0.0714], ["C", 0.0, 0.6667, 0.0714], ["C", 0.0, 0.1667, 0.0714], ["Si", 0.1667, 0.5, 0.1145], ["Si", 0.3333, 0.8333, 0.1145], ["Si", 0.1667, 1.0, 0.1145], ["Si", 0.3333, 0.3333, 0.1145], ["Si", 0.5, 0.6667, 0.1145], ["Si", 0.5, 0.1667, 0.1145], ["Si", 0.6667, 0.5, 0.1145], ["Si", 0.8333, 0.8333, 0.1145], ["Si", 0.6667, 1.0, 0.1145], ["Si", 0.8333, 0.3333, 0.1145], ["Si", 0.0, 0.6667, 0.1145], ["Si", 0.0, 0.1667, 0.1145], ["C", 0.1667, 0.6667, 0.1288], ["C", 0.3333, 0.0, 0.1288], ["C", 0.1667, 0.1667, 0.1288], ["C", 0.3333, 0.5, 0.1288], ["C", 0.5, 0.8333, 0.1288], ["C", 0.5, 0.3333, 0.1288], ["C", 0.6667, 0.6667, 0.1288], ["C", 0.8333, 0.0, 0.1288], ["C", 0.6667, 0.1667, 0.1288], ["C", 0.8333, 0.5, 0.1288], ["C", 0.0, 0.8333, 0.1288], ["C", 0.0, 0.3333, 0.1288], ["Si", 0.1667, 0.6667, 0.1718], ["Si", 0.3333, 0.0, 0.1718], ["Si", 0.1667, 0.1667, 0.1718], ["Si", 0.3333, 0.5, 0.1718], ["Si", 0.5, 0.8333, 0.1718], ["Si", 0.5, 0.3333, 0.1718], ["Si", 0.6667, 0.6667, 0.1718], ["Si", 0.8333, 0.0, 0.1718], ["Si", 0.6667, 0.1667, 0.1718], ["Si", 0.8333, 0.5, 0.1718], ["Si", 0.0, 0.8333, 0.1718], ["Si", 0.0, 0.3333, 0.1718], ["C", 1.0, 0.5, 0.1859], ["C", 0.1667, 0.8333, 0.1859], ["C", 0.0, 0.0, 0.1859], ["C", 0.1667, 0.3333, 0.1859], ["C", 0.3333, 0.6667, 0.1859], ["C", 0.3333, 0.1667, 0.1859], ["C", 0.5, 0.5, 0.1859], ["C", 0.6667, 0.8333, 0.1859], ["C", 0.5, 1.0, 0.1859], ["C", 0.6667, 0.3333, 0.1859], ["C", 0.8333, 0.6667, 0.1859], ["C", 0.8333, 0.1667, 0.1859], ["Si", 1.0, 0.5, 0.229], ["Si", 0.1667, 0.8333, 0.229], ["Si", 0.0, 0.0, 0.229], ["Si", 0.1667, 0.3333, 0.229], ["Si", 0.3333, 0.6667, 0.229], ["Si", 0.3333, 0.1667, 0.229], ["Si", 0.5, 0.5, 0.229], ["Si", 0.6667, 0.8333, 0.229], ["Si", 0.5, 1.0, 0.229], ["Si", 0.6667, 0.3333, 0.229], ["Si", 0.8333, 0.6667, 0.229], ["Si", 0.8333, 0.1667, 0.229], ["C", 0.1667, 0.6667, 0.2433], ["C", 0.3333, 0.0, 0.2433], ["C", 0.1667, 0.1667, 0.2433], ["C", 0.3333, 0.5, 0.2433], ["C", 0.5, 0.8333, 0.2433], ["C", 0.5, 0.3333, 0.2433], ["C", 0.6667, 0.6667, 0.2433], ["C", 0.8333, 0.0, 0.2433], ["C", 0.6667, 0.1667, 0.2433], ["C", 0.8333, 0.5, 0.2433], ["C", 0.0, 0.8333, 0.2433], ["C", 0.0, 0.3333, 0.2433], ["H", 0.1667, 0.6667, 0.2677], ["H", 0.3333, 0.0, 0.2677], ["H", 0.1667, 0.1667, 0.2677], ["H", 0.3333, 0.5, 0.2677], ["H", 0.5, 0.8333, 0.2677], ["H", 0.5, 0.3333, 0.2677], ["H", 0.6667, 0.6667, 0.2677], ["H", 0.8333, 0.0, 0.2677], ["H", 0.6667, 0.1667, 0.2677], ["H", 0.8333, 0.5, 0.2677], ["H", 0.0, 0.8333, 0.2677], ["H", 0.0, 0.3333, 0.2677], ["O", 0.1184, 0.3645, 0.9092], ["Sc", 0.6713, 0.0133, 0.9321], ["Sc", 0.9961, 0.9769, 0.8814], ["O", 0.5159, 0.7839, 0.7773], ["Sc", 0.0314, 0.1792, 0.9344], ["O", 0.1767, 0.333, 0.9643], ["O", 0.4822, 0.494, 0.9625], ["Sc", 0.4688, 0.109, 0.8026], ["O", 0.6662, 0.8205, 0.6608], ["O", 0.5626, 0.3237, 0.7898], ["O", 0.9419, 0.4988, 0.7472], ["O", 0.2665, 0.6162, 0.7866], ["B", 0.3854, 0.7975, 0.9043], ["Sc", 0.4839, 0.6428, 0.6889], ["Sc", 0.1476, 0.7925, 0.8125], ["O", 0.3616, 0.8583, 0.8021], ["O", 0.2605, 0.0249, 0.8174], ["Sc", 0.8495, 0.1685, 0.7897], ["O", 0.69, 0.6248, 0.7799], ["O", 0.1414, 0.3084, 0.6631], ["O", 0.4412, 0.4746, 0.9026], ["O", 0.8483, 0.1824, 0.9608], ["Sc", 0.8868, 0.6629, 0.7588], ["Sc", 0.2546, 0.019, 0.9282], ["O", 0.6331, 0.8914, 0.8421], ["O", 0.1624, 0.1294, 0.907], ["O", 0.9958, 0.5446, 0.9058], ["Sc", 0.8653, 0.6191, 0.8909], ["O", 0.6461, 0.3156, 0.661], ["O", 0.4811, 0.4407, 0.7128], ["O", 0.7256, 0.4647, 0.7288], ["Sc", 0.5645, 0.6851, 0.8774], ["O", 0.3039, 0.5608, 0.7142], ["O", 0.8076, 0.9673, 0.7795], ["O", 0.8041, 0.1407, 0.8324], ["Sc", 0.1839, 0.6704, 0.6816], ["O", 0.8671, 0.0109, 0.911], ["O", 0.8098, 0.4781, 0.8525], ["O", 0.8983, 0.5855, 0.8055], ["O", 0.4003, 0.0538, 0.7548], ["B", 0.8252, 0.4139, 0.7294], ["O", 0.311, 0.8664, 0.9107], ["O", 0.0054, 0.0048, 0.9629], ["O", 0.5672, 0.0851, 0.8436], ["O", 0.7053, 0.4337, 0.9085], ["O", 0.4306, 0.1925, 0.9038], ["Sc", 0.265, 0.3398, 0.7211], ["B", 0.9279, 0.5469, 0.8326], ["O", 0.3089, 0.653, 0.9619], ["Sc", 0.3135, 0.495, 0.9353], ["O", 0.6703, 0.3392, 0.9635], ["Sc", 0.9626, 0.2442, 0.6926], ["Sc", 0.6554, 0.4819, 0.8212], ["O", 0.0778, 0.3329, 0.7289], ["O", 0.1665, 0.8243, 0.661], ["O", 0.507, 0.5061, 0.6588], ["Sc", 0.8417, 0.8276, 0.9378], ["Sc", 0.6847, 0.9218, 0.7406], ["O", 0.8446, 0.036, 0.7104], ["Sc", 0.6524, 0.4789, 0.6849], ["B", 0.1732, 0.0909, 0.6762], ["O", 0.0677, 0.5967, 0.842], ["Sc", 0.639, 0.1346, 0.6844], ["O", 0.2571, 0.4345, 0.8495], ["Sc", 0.2368, 0.4177, 0.8032], ["B", 0.6662, 0.0345, 0.8405], ["O", 0.5297, 0.847, 0.9024], ["Sc", 0.5438, 0.4452, 0.7568], ["Sc", 0.8419, 0.8562, 0.6918], ["O", 0.0444, 0.3356, 0.7904], ["O", 0.0003, 0.5057, 0.9637], ["Sc", 0.8326, 0.3673, 0.9334], ["O", 0.5233, 0.0063, 0.9613], ["O", 0.1736, 0.8464, 0.9628], ["O", 0.0843, 0.8188, 0.7731], ["O", 0.0132, 0.496, 0.6624], ["O", 0.812, 0.66, 0.6626], ["O", 0.0322, 0.009, 0.6618], ["Sc", 0.1333, 0.4902, 0.8752], ["O", 0.0383, 0.8769, 0.8415], ["O", 0.1814, 0.1058, 0.7071], ["Sc", 0.1524, 0.5362, 0.7461], ["O", 0.5003, 0.3244, 0.8497], ["O", 0.834, 0.6692, 0.9625], ["O", 0.3478, 0.1749, 0.9618], ["O", 0.7478, 0.7253, 0.8954], ["Sc", 0.1695, 0.9057, 0.7329], ["Sc", 0.67, 0.7922, 0.8049], ["O", 0.8094, 0.1634, 0.659], ["O", 0.2969, 0.6445, 0.9011], ["O", 0.6849, 0.8496, 0.9613], ["O", 0.6338, 0.1057, 0.7724], ["O", 0.723, 0.1919, 0.9066], ["O", 0.804, 0.2986, 0.7126], ["O", 0.2991, 0.1487, 0.6596], ["O", 0.3496, 0.6737, 0.6589], ["O", 0.6058, 0.6293, 0.8373], ["O", 0.5575, 0.0061, 0.7231], ["B", 0.1506, 0.0165, 0.8346], ["O", 0.0194, 0.8362, 0.9085], ["Sc", 0.3251, 0.2968, 0.8736], ["Sc", 0.1476, 0.6789, 0.937], ["Sc", 0.6063, 0.2467, 0.8773], ["O", 0.1475, 0.1299, 0.8478], ["O", 0.4918, 0.9956, 0.6587], ["O", 0.1887, 0.7329, 0.7244], ["Sc", 0.5239, 0.3589, 0.9356], ["B", 0.5278, 0.057, 0.7494], ["B", 0.3848, 0.7574, 0.7885], ["O", 0.9509, 0.8004, 0.7228], ["O", 0.332, 0.3809, 0.766], ["O", 0.6561, 0.7484, 0.7177]]}, "definitions": "The barrier for holes is the channel's valence edge less the insulator's, and that for electrons is the insulator's conduction edge less the channel's. By our own rule, the glass's valence edge passes over one filled level for every 20 anions, which in oxides usually puts it 0.2 to 0.7 eV under the highest, and with nitrogen can put it further. Its conduction edge passes over up to as many empty levels that are spread over fewer than ten atoms.", "run_times": ["r²SCAN and HSE06 on the channel's crystal (8 atoms): 8 s on 16 vCPUs (Intel Xeon).", "melt, quench and vibrations of the glass with PET-MAD, 6 runs (110 atoms): 2,205 to 3,128 s each on 4 vCPUs (AMD EPYC).", "r²SCAN relaxation of the glass in the DFT code, 6 runs (110 atoms): 104 to 653 s each on 16 vCPUs (AMD EPYC, Intel Xeon).", "levels of the glass in the DFT code, once with HSE06 and twice with dielectric-dependent PBE0, 6 runs (110 atoms): 317 to 787 s each on 16 vCPUs (AMD EPYC, Intel Xeon).", "melt and quench of the insulator on the channel with PET-MAD, 10 runs (280 atoms): 692 to 1,556 s each on 16 vCPUs (AMD EPYC, Intel Xeon).", "r²SCAN relaxation of the stack in the DFT code, 10 runs (376 atoms): 175 to 470 s each on 16 vCPUs (Intel Xeon)."]}